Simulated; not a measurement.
{"formula": "YAsO4", "space_group": "I4_1/amd", "property": "a U for most anions' p and metals' d shells, and the gap", "method": {"name": "ACBN0, starting from the crystal as relaxed in r²SCAN", "program": "Octopus 16.4; Quantum ESPRESSO 7.5", "run_in": "PBEsol+U by ACBN0", "as_run": ["Octopus calculated a U, less its J, for each shell below, from its own orbitals and occupations by ACBN0, self-consistently in PBEsol, without spin or spin–orbit coupling and with no atom moved."], "by_quantity": ["band gap: PBEsol with ACBN0's U's"], "in_general": "ACBN0 gives most anions' p shells and most metals' filled or filling d shells a U, from their Hartree–Fock energy, self-consistently in PBEsol without spin–orbit coupling. Its orbitals aren't orthogonalised, which can change gaps by 1 eV. A magnet starts from its ground state's order, and its orbitals' states aren't searched. On 67 crystals, four magnetic, our tests missed measured gaps by 0.5 eV on average, and by up to 2.4. Octopus calculates the U's and the bands, and Quantum ESPRESSO checks the gap with the same U's. Our own scripts read the gaps from them."}, "notes": ["Octopus calculated a U, less its J, for each shell below, from its own orbitals and occupations by ACBN0, self-consistently in PBEsol, without spin or spin–orbit coupling and with no atom moved.", "The band edges were sought on the k-mesh, and at the ground state's own edges and nearest valleys."], "values": {"band_gap_by_ACBN0_in_eV": 6.47, "mean_U_of_the_most_electronegative_anion's_p_shell_by_ACBN0_in_eV": 8.1}, "structure": {"origin_choice": 2, "cell": {"a": 7.067, "c": 6.297}, "sites": [["Y", "4a", 0, 0.75, 0.125], ["As", "4b", 0, 0.25, 0.375], ["O", "16h", 0, 0.0686, 0.2008]], "relaxed_in": "r²SCAN", "starting_structure": "a calculated one from the Materials Project"}, "notes_on_the_results": {"notes": ["Hubbard U: Y 4d 0.16, As 4p 0.58 and O 2p 8.07 eV. No other shell gets one. A state counts towards a U by its share on that shell, so the U is smaller, often by half, where the shell's band mixes with another.", "Band gap: those U's give 6.47 eV (Quantum ESPRESSO, which checks it, gives 6.50 eV). It is indirect, and the least direct one is 6.50 eV. In plain PBEsol, on the same structure, the gap is 4.08 eV."]}, "run_times": {"this_calculation": ["Octopus, PBEsol ACBN0 self-consistent DFT+U ground state with a second run without U (12 atoms, 4×4×4 k-mesh, 36×36×36 real-space grid): 18 min on 16 vCPUs (AMD EPYC)."]}}